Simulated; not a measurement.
{"material": "amorphous Ga₀.₈Sr₀.₂O₁.₄ on GaN", "family": "amorphous insulators on GaN and silicon carbide", "design": {"channel": "GaN", "host": "Ga", "guest": "Sr", "share": 0.2, "nitrogen": 0}, "what": "one cell of amorphous Ga₀.₈Sr₀.₂O₁.₄", "formula": "Ga40Sr10O70", "method": "Quenched from the melt with the learned potential PET-MAD, which also gave the vibrations, and relaxed with its cell in r²SCAN (our DFT code). The gap with vibrations is from one snapshot, so its difference from the gap at rest is noisy. A gap is at Γ. It passes over one filled level for every 20 anions, and up to as many empty ones that are spread over fewer than ten atoms. The optical permittivity is from r²SCAN in VASP.", "check_against_measurements": {"summary": "Barriers for holes were compared with 18 photoemission values from three groups, mostly of simple oxides on GaN. A change of insulator within one group's values was 0.63 eV off, against 1.03 eV for predicting no change, but among the metal oxides alone it was hardly better than predicting no change. Barriers for electrons failed the same check (1.6 eV off, no better than no change), and oxynitrides, the interface's own dipole and the other properties are unchecked.", "properties": {"barrier for holes": {"bar": "missed, with an error in a change of 0.63 eV, where 0.5 was allowed and predicting no change gives 1.03", "least_change_taken_as_resolved": "0.65 eV"}}, "failed": {"barrier for electrons": "an error in a change of 1.63 eV, against a bar of 0.50 and 1.60 for predicting no change"}}, "known_limit": "Against 12 measured cases on GaN and SiC, ten of this method's conduction edges were within about 0.8 eV, as often high as low. MgO's was about 3 eV too low, and that of an oxide of Al and Ti 1.5 eV too high. So a change in the barrier for electrons between insulators was no better than predicting none.", "caveats": ["By our own rule, a cell is partly crystallised if its cations' strongest Bragg peak is over half a perfect crystal's. Glassy ones have 0.15 to 0.4 of it, and some lie between.", "The hybrid's gaps of these glasses can miss those of real films by about 2 eV either way. Silica's is 9.9 eV against a measured 8.9 (Afanas'ev and Stesmans, 2000), and MgO's barriers on GaN are 2.3 eV for holes and 0.1 for electrons, against a measured 1.2 and 2.8 (Supardan and colleagues, 2019)."], "quench_ps": 14.4, "partly_crystallised": false, "density_g_cm3": 4.583, "optical_permittivity_zz": 3.121, "gap_ev": {"r2scan": 2.665, "hse06": 3.782, "dielectric_dependent_pbe0": 5.202, "dielectric_dependent_pbe0_with_vibrations": 5.008}, "cations": {"Ga": {"anions_around": 4.175, "median_bond_angstrom": 1.856}, "Sr": {"anions_around": 6.4, "median_bond_angstrom": 2.58}}, "largest_force_left_ev_angstrom": 0.031, "structure_from_learned_potential": {"lattice_angstrom": [[12.002, 0.0, 0.0], [0.0, 12.002, 0.0], [0.0, 0.0, 12.002]], "sites_fractional": [["Sr", 0.9517, 0.109, 0.4039], ["Ga", 0.5586, 0.8172, 0.9515], ["Ga", 0.7765, 0.8324, 0.3771], ["Ga", 0.3744, 0.3083, 0.5187], ["Sr", 0.2235, 0.1321, 0.7052], ["O", 0.5451, 0.4754, 0.5903], ["O", 0.6516, 0.8935, 0.0465], ["O", 0.7448, 0.8523, 0.2337], ["O", 0.6022, 0.2859, 0.2848], ["Ga", 0.8886, 0.2146, 0.0351], ["O", 0.6489, 0.0793, 0.1448], ["Ga", 0.2453, 0.445, 0.7069], ["O", 0.3331, 0.9106, 0.7363], ["O", 0.2698, 0.2002, 0.5012], ["Ga", 0.6169, 0.9816, 0.5323], ["Ga", 0.1838, 0.9393, 0.2871], ["O", 0.6627, 0.7117, 0.9153], ["Ga", 0.8452, 0.4314, 0.9019], ["O", 0.2718, 0.3479, 0.0269], ["Ga", 0.7285, 0.0239, 0.0161], ["O", 0.0377, 0.2204, 0.0239], ["O", 0.338, 0.3325, 0.6672], ["O", 0.3862, 0.0985, 0.3027], ["O", 0.4259, 0.1234, 0.7566], ["O", 0.873, 0.0599, 0.0266], ["O", 0.7727, 0.336, 0.6501], ["Ga", 0.4265, 0.6233, 0.0964], ["O", 0.4594, 0.6258, 0.4031], ["Ga", 0.1192, 0.3599, 0.3027], ["O", 0.5048, 0.7192, 0.647], ["O", 0.6367, 0.7784, 0.429], ["O", 0.1347, 0.074, 0.3316], ["Ga", 0.9763, 0.8094, 0.4833], ["O", 0.3919, 0.9919, 0.9771], ["O", 0.5564, 0.6644, 0.1825], ["O", 0.1098, 0.4649, 0.1808], ["O", 0.3671, 0.5125, 0.2012], ["O", 0.9876, 0.4417, 0.9648], ["Ga", 0.6529, 0.413, 0.6845], ["Ga", 0.531, 0.7298, 0.3162], ["O", 0.2963, 0.892, 0.3822], ["Sr", 0.4194, 0.3771, 0.8896], ["Sr", 0.3359, 0.1556, 0.1022], ["Ga", 0.6412, 0.742, 0.5806], ["Ga", 0.8082, 0.5841, 0.4799], ["Sr", 0.7534, 0.6716, 0.1264], ["Ga", 0.3213, 0.5382, 0.3499], ["Ga", 0.424, 0.9903, 0.8299], ["Ga", 0.6878, 0.9728, 0.767], ["O", 0.0758, 0.9978, 0.7655], ["O", 0.0766, 0.6477, 0.8429], ["O", 0.8286, 0.9272, 0.7984], ["O", 0.8089, 0.2809, 0.9073], ["Ga", 0.7887, 0.1956, 0.5998], ["O", 0.6906, 0.5173, 0.4023], ["O", 0.8725, 0.9258, 0.4433], ["Ga", 0.1511, 0.2874, 0.9466], ["Ga", 0.3085, 0.8744, 0.0317], ["O", 0.0234, 0.667, 0.0779], ["O", 0.7484, 0.5105, 0.9865], ["O", 0.7613, 0.2047, 0.4494], ["O", 0.189, 0.8262, 0.9474], ["Ga", 0.429, 0.9719, 0.3739], ["Ga", 0.5316, 0.1855, 0.6741], ["O", 0.6576, 0.0919, 0.6478], ["Ga", 0.9408, 0.9772, 0.6997], ["Ga", 0.3971, 0.8356, 0.6194], ["O", 0.7977, 0.2696, 0.1426], ["O", 0.5, 0.8776, 0.2688], ["O", 0.5843, 0.2942, 0.7731], ["O", 0.6025, 0.0393, 0.3929], ["Sr", 0.042, 0.6489, 0.2855], ["O", 0.5178, 0.2352, 0.5284], ["Sr", 0.8527, 0.7123, 0.7731], ["O", 0.2255, 0.9507, 0.1398], ["Ga", 0.2172, 0.7616, 0.4367], ["Ga", 0.0705, 0.5298, 0.512], ["O", 0.3482, 0.5454, 0.759], ["Sr", 0.0764, 0.0192, 0.9671], ["Sr", 0.1571, 0.8012, 0.733], ["O", 0.2422, 0.2817, 0.2576], ["O", 0.5555, 0.9044, 0.821], ["Ga", 0.1407, 0.6835, 0.9807], ["O", 0.4275, 0.7708, 0.0232], ["Ga", 0.0428, 0.5021, 0.8073], ["Ga", 0.6479, 0.2369, 0.149], ["O", 0.2625, 0.6049, 0.0356], ["Ga", 0.2485, 0.4703, 0.1127], ["O", 0.0802, 0.6844, 0.4983], ["Ga", 0.5445, 0.4995, 0.4363], ["O", 0.8914, 0.5068, 0.7776], ["O", 0.1543, 0.3899, 0.8261], ["O", 0.2454, 0.6675, 0.3217], ["O", 0.1737, 0.4687, 0.4087], ["Ga", 0.9843, 0.5158, 0.0962], ["O", 0.5977, 0.5202, 0.7827], ["O", 0.4669, 0.94, 0.5284], ["Ga", 0.623, 0.9371, 0.1987], ["O", 0.5703, 0.2675, 0.0171], ["O", 0.684, 0.8829, 0.6259], ["O", 0.8812, 0.5359, 0.2025], ["O", 0.9082, 0.1057, 0.6179], ["Ga", 0.4776, 0.5745, 0.6919], ["O", 0.6713, 0.0843, 0.8844], ["O", 0.9969, 0.2895, 0.3419], ["Ga", 0.6141, 0.1945, 0.403], ["O", 0.8681, 0.7098, 0.4051], ["O", 0.1141, 0.5007, 0.6544], ["Ga", 0.6215, 0.5659, 0.9274], ["O", 0.9703, 0.8349, 0.6357], ["O", 0.7488, 0.6414, 0.6105], ["O", 0.4903, 0.5327, 0.991], ["Ga", 0.2554, 0.1647, 0.3545], ["O", 0.9287, 0.4943, 0.4698], ["Sr", 0.8216, 0.3768, 0.3171], ["Ga", 0.6612, 0.2369, 0.8976], ["O", 0.2222, 0.1589, 0.9063], ["O", 0.086, 0.841, 0.3631], ["O", 0.4083, 0.4211, 0.4202], ["O", 0.2795, 0.7554, 0.5749]]}, "structure_after_r2scan": {"lattice_angstrom": [[11.756, 0.007, 0.197], [0.007, 12.179, 0.265], [0.197, 0.265, 12.117]], "sites_fractional": [["Sr", 0.9492, 0.107, 0.3962], ["Ga", 0.5612, 0.8135, 0.9493], ["Ga", 0.7771, 0.8333, 0.3678], ["Ga", 0.3694, 0.3072, 0.5146], ["Sr", 0.218, 0.1431, 0.7038], ["O", 0.5503, 0.477, 0.5968], ["O", 0.6548, 0.8894, 0.0385], ["O", 0.7513, 0.8516, 0.2245], ["O", 0.5986, 0.2804, 0.2789], ["Ga", 0.8873, 0.2104, 0.035], ["O", 0.6452, 0.0738, 0.1319], ["Ga", 0.2464, 0.4448, 0.7072], ["O", 0.3349, 0.897, 0.7403], ["O", 0.2687, 0.1972, 0.4962], ["Ga", 0.6178, 0.9846, 0.5326], ["Ga", 0.1873, 0.9439, 0.2872], ["O", 0.6669, 0.7092, 0.9118], ["Ga", 0.8443, 0.4318, 0.9153], ["O", 0.2705, 0.3463, 0.0341], ["Ga", 0.7288, 0.021, 0.0028], ["O", 0.0391, 0.2162, 0.0287], ["O", 0.3285, 0.3294, 0.6606], ["O", 0.3884, 0.0978, 0.2957], ["O", 0.4203, 0.1124, 0.7426], ["O", 0.8738, 0.0597, 0.0174], ["O", 0.7768, 0.3303, 0.649], ["Ga", 0.4257, 0.6239, 0.1003], ["O", 0.4571, 0.6277, 0.4073], ["Ga", 0.1186, 0.3657, 0.3174], ["O", 0.507, 0.7172, 0.6496], ["O", 0.636, 0.7766, 0.4245], ["O", 0.1382, 0.0791, 0.322], ["Ga", 0.9741, 0.8127, 0.4811], ["O", 0.3859, 0.9895, 0.9697], ["O", 0.5553, 0.6695, 0.1829], ["O", 0.1071, 0.4674, 0.1911], ["O", 0.3652, 0.5147, 0.2062], ["O", 0.9876, 0.4411, 0.9764], ["Ga", 0.6583, 0.4106, 0.6879], ["Ga", 0.5288, 0.7312, 0.3154], ["O", 0.2975, 0.8956, 0.384], ["Sr", 0.4204, 0.3837, 0.8982], ["Sr", 0.3423, 0.1462, 0.0928], ["Ga", 0.6441, 0.746, 0.5757], ["Ga", 0.8088, 0.5865, 0.4749], ["Sr", 0.7601, 0.6738, 0.122], ["Ga", 0.3212, 0.542, 0.3533], ["Ga", 0.4203, 0.9838, 0.8237], ["Ga", 0.6878, 0.9734, 0.7606], ["O", 0.0766, 0.9996, 0.766], ["O", 0.0775, 0.6477, 0.8467], ["O", 0.8278, 0.9256, 0.7965], ["O", 0.8066, 0.2834, 0.9116], ["Ga", 0.7908, 0.1957, 0.5947], ["O", 0.6923, 0.5185, 0.4035], ["O", 0.8645, 0.9254, 0.4391], ["Ga", 0.1529, 0.2893, 0.9515], ["Ga", 0.3053, 0.8713, 0.0316], ["O", 0.0153, 0.6648, 0.0782], ["O", 0.7458, 0.5084, 0.9992], ["O", 0.7584, 0.206, 0.4479], ["O", 0.1843, 0.8245, 0.9527], ["Ga", 0.4344, 0.974, 0.3734], ["Ga", 0.5307, 0.1877, 0.6724], ["O", 0.6565, 0.0907, 0.6442], ["Ga", 0.9436, 0.9786, 0.6971], ["Ga", 0.3964, 0.8308, 0.6202], ["O", 0.7985, 0.2609, 0.1464], ["O", 0.5018, 0.8793, 0.2685], ["O", 0.5791, 0.2908, 0.7718], ["O", 0.6011, 0.0428, 0.3936], ["Sr", 0.0441, 0.6538, 0.2842], ["O", 0.5163, 0.2377, 0.527], ["Sr", 0.8472, 0.7128, 0.7681], ["O", 0.2263, 0.9489, 0.1389], ["Ga", 0.2181, 0.7635, 0.4386], ["Ga", 0.0699, 0.5345, 0.5172], ["O", 0.3528, 0.5354, 0.7622], ["Sr", 0.0803, 0.0202, 0.9653], ["Sr", 0.1537, 0.8055, 0.7368], ["O", 0.2465, 0.2958, 0.2662], ["O", 0.5571, 0.9034, 0.8209], ["Ga", 0.1393, 0.6803, 0.9823], ["O", 0.426, 0.7694, 0.0236], ["Ga", 0.0439, 0.5059, 0.8128], ["Ga", 0.6454, 0.229, 0.1469], ["O", 0.2592, 0.5992, 0.0391], ["Ga", 0.2499, 0.4632, 0.1214], ["O", 0.0772, 0.6863, 0.4984], ["Ga", 0.5441, 0.5043, 0.4445], ["O", 0.8893, 0.5085, 0.7877], ["O", 0.1544, 0.3929, 0.8312], ["O", 0.2492, 0.674, 0.3243], ["O", 0.1754, 0.4731, 0.4152], ["Ga", 0.9825, 0.5142, 0.1044], ["O", 0.6051, 0.514, 0.7888], ["O", 0.4678, 0.9355, 0.5273], ["Ga", 0.6256, 0.9312, 0.1872], ["O", 0.5664, 0.2614, 0.0159], ["O", 0.6852, 0.8825, 0.6227], ["O", 0.8764, 0.5366, 0.2104], ["O", 0.9106, 0.1038, 0.6107], ["Ga", 0.4858, 0.5734, 0.6972], ["O", 0.672, 0.0854, 0.8745], ["O", 0.9945, 0.2916, 0.3551], ["Ga", 0.61, 0.1953, 0.4021], ["O", 0.8707, 0.7135, 0.4002], ["O", 0.1145, 0.5062, 0.6586], ["Ga", 0.6242, 0.5649, 0.93], ["O", 0.9739, 0.8426, 0.6306], ["O", 0.7522, 0.6443, 0.6057], ["O", 0.4881, 0.5359, 0.9948], ["Ga", 0.259, 0.1683, 0.3499], ["O", 0.9307, 0.497, 0.4705], ["Sr", 0.8162, 0.375, 0.3169], ["Ga", 0.6589, 0.2335, 0.8944], ["O", 0.2272, 0.1666, 0.9049], ["O", 0.0852, 0.8451, 0.3616], ["O", 0.4109, 0.4251, 0.4238], ["O", 0.2761, 0.7561, 0.5767]]}, "run_times": ["r²SCAN and HSE06 on the channel's crystal in our DFT code (4 atoms): 11 s on 16 vCPUs (Intel Xeon).", "melt, quench and vibrations of the glass with PET-MAD, 6 runs (120 atoms): 3,420 to 3,560 s each on 4 vCPUs (AMD EPYC).", "r²SCAN relaxation of the glass in our DFT code, 6 runs (120 atoms): 211 to 1,237 s each on 16 vCPUs (AMD EPYC).", "levels of the glass in our DFT code, once with HSE06 and twice with dielectric-dependent PBE0, 6 runs (120 atoms): 498 to 1,607 s each on 16 vCPUs (AMD EPYC, Intel Xeon).", "melt and quench of the insulator on the channel with PET-MAD, 10 runs (297 atoms): 1,267 to 2,185 s each on 16 vCPUs (AMD EPYC).", "r²SCAN relaxation of the stack in our DFT code, 10 runs (387 atoms): 347 to 1,345 s each on 16 vCPUs (AMD EPYC, Intel Xeon)."]}